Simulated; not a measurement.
{"formula": "SrMg3Pd2", "space_group": "P6/mmm", "property": "relaxed structure and formation energy", "method": {"name": "r²SCAN", "program": "dft", "known_error": "On alloys and other crystals with few anions or none in our tests, it missed measured formation enthalpies by 0.05 eV per atom and volumes by 1.5% on average. Its competing phases and elements may have used any of our builds. Put on one zero, their energies agreed within 0.13 meV per atom in nine of ten, but about one magnetic run in fifty ended in another state."}, "notes": ["A learned potential took the relaxation's first steps, and DFT finished it. No distortion of lower symmetry was looked for, except any that an order of spins or orbitals brings, so the crystal may be unstable against one.", "The hull is built from a list of measured and predicted phases of these elements, in the same method. Most of those were relaxed by a learned potential and then loosely by DFT, which in a few left the potential's cell as it was.", "In our tests the cohesive energies of 22 transition metals missed by 0.4 eV per atom on average, and a compound carries its elements' errors in proportion.", "The states at the Fermi level are averaged over about 0.1 eV.", "The formation energy is relative to fcc Sr (ferromagnetic in r²SCAN, unlike the real metal; the moments lower that metal by about 8 meV per Sr atom), hcp Mg and fcc Pd (ferromagnetic in r²SCAN, unlike the real metal; the moments lower that metal by about 10 meV per Pd atom)."], "caution": "Some of these results are doubtful; see the notes after them.", "structure": {"cell": {"a": 6.007, "c": 4.222}, "sites": [["Sr", "1a", 0, 0, 0], ["Mg", "3g", 0.5, 0, 0.5], ["Pd", "2c", "1/3", "2/3", 0]], "relaxed_in": "r²SCAN", "before_relaxation": {"source": "a calculated one from the Alexandria database", "space_group": "P6/mmm", "cell": {"a": 6.097, "c": 4.181}, "sites": [["Sr", "1a", 0, 0, 0], ["Mg", "3g", 0.5, 0, 0.5], ["Pd", "2c", "1/3", "2/3", 0]]}}, "values": {"formation_energy_eV_per_atom": -0.496, "energy_above_hull_meV_per_atom": 40, "cohesive_energy_eV_per_atom": 3.02, "band_gap_eV": 0.0, "states_at_fermi_level_per_eV_per_atom": 0.4, "unenhanced_sommerfeld_coefficient_mJ_per_K2_per_mol_of_atoms": 0.94, "density_g_per_cm3": 4.7, "volume_Å3_per_atom": 21.99, "magnetic_order": "ferromagnetic", "kind_of_order_is_decided_in_this_method": false, "net_moment_μB_per_formula_unit": 0.41, "dimensions_of_bonding": 3, "is_polar": false, "nearest_neighbours_Å": {"Mg–Pd": 2.73, "Sr–Pd": 3.47}, "neighbours": {"Sr": "6 Pd at 3.47 Å, 12 Mg at 3.67 Å and 2 Sr at 4.22 Å", "Mg": "4 Pd at 2.73 Å, 4 Mg at 3.00 Å and 4 Sr at 3.67 Å", "Pd": "6 Mg at 2.73 Å, 3 Sr at 3.47 Å and 3 Pd at 3.47 Å"}, "lowest_mixture_of_other_formulas": [{"formula": "SrMg2Pd", "space_group": "Cmcm", "share_of_atoms": 0.667, "formation_energy_eV_per_atom": -0.445, "structure_is_from": "the Materials Project"}, {"formula": "MgPd", "space_group": "Pm-3m", "share_of_atoms": 0.333, "formation_energy_eV_per_atom": -0.717, "structure_is_from": "the Materials Project"}], "energy_above_that_mixture_meV_per_atom": 40}, "notes_on_the_results": {"notes": ["Another structure of this formula, one from Alexandria in space group P6/mmm too but with its atoms arranged differently, lies 30 meV per atom below the crystal. That structure has a formation energy of −0.526 eV per atom and 22.0 Å³ per atom, and is listed with 18 atoms in its primitive cell. On its own mesh of k-points, that structure's gap is zero in r²SCAN.", "The magnetic order is undecided, since no order with opposed spins was tried. DFT often gives a metal weak moments that the real one lacks, so this one's may not be real."]}, "run_times": {"relaxation_and_ground_state": ["The learned potential PET-MAD, first guess at the structure, which DFT may not use (6 atoms): 12 s on 4 vCPUs (AMD EPYC).", "r²SCAN single point, 6 runs (6 atoms): from 7 s (324 k-points, light settings) to 16 s (96 k-points, spin-polarised) on 4 vCPUs (Intel Xeon), summing to 67 s.", "r²SCAN relaxation (6 atoms, 324 k-points, 5 steps): 11 s on 4 vCPUs (Intel Xeon).", "r²SCAN relaxation (6 atoms, 768 k-points, 4 steps): 5 s on 16 vCPUs (AMD EPYC).", "r²SCAN single point with band energies (6 atoms, 768 k-points, bands at 164 k-points, spin-polarised): 15 s on 16 vCPUs (Intel Xeon).", "Together these used 11 vCPU-minutes."]}}